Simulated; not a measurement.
{"material": "amorphous In₇₂Zn₂₂W₆ oxide", "family": "amorphous oxide semiconductors", "design": {"base": "In", "second": "W", "second_percent": 6, "third": "Zn", "third_percent": 22, "fourth": null, "fourth_percent": 0}, "nominal_atomic_percent": {"In": 29.03, "O": 59.68, "W": 2.42, "Zn": 8.87}, "method": "One cell of this glass, which learned potentials quenched from the melt and DFT then relaxed. One cell's values scatter about the glass's. Springs kept the hot anions from pairing. So fast a quench leaves more disorder than a real glass has, and the composition may really crystallise or unmix. VASP then calculated the cells in r²SCAN+rVV10 at one k-point, without spin. A cell counts as relaxed if no force is over 0.15 eV/Å. A learned potential proposes how the ions follow a strain or a field, and directions in which it slides are pinned. That can leave one cell's modulus a fifth too high. The moduli are Voigt's averages, an upper bound. Neighbours are counted within 1.32 times the cation's usual distance to its three nearest anions, and their means are over the cations. The mean bond length averages each kind of bond's median. The formation energy is from the elements' crystals and molecules, whose runs had their own cutoff and k-meshes, with no correction. The electrons' responses are plain r²SCAN's. The spectrum is of independent electrons on a finer mesh, with the empty bands raised by HSE06's shift. Tauc's line is fitted where α is 30,000 to 200,000 per cm, and no gap is given where it ends well below the cells' lowest transitions. The index is at 633 nm, from ε∞ in a finite field, with that spectrum's dispersion.", "check_against_measurements": {"summary": "Against measurements on dense films and bulk glasses of oxides and oxynitrides, this method's mean error, and its root-mean-square error in a change, were: density 1% low and 5% (45 cases); Young's modulus 18% low and 21% (29 cases); index 1% high and 3% (34 cases); dielectric constant κ 3% low and 37% (76 cases); Tauc gap 13% low and 23% (31 cases, and 1 with no value). Over amorphous materials of all sorts, they were 1% high and 2% for 50 bond lengths, and 1% high and 13% for 53 coordination numbers. No formation energy or thermal conductivity was compared.", "properties": {"density": {"bar": "met", "least_change_taken_as_resolved": "12%"}, "Young's modulus": {"bar": "missed, with an error in a change of 21% (23% among films), against a bar of 11% and 64% for predicting no change", "least_change_taken_as_resolved": "26%"}, "refractive index": {"bar": "missed, with an error in a change of 4.1% among films, against a bar of 3.5% and 19% for predicting no change", "least_change_taken_as_resolved": "7%"}, "dielectric constant κ": {"bar": "missed, with an error in a change of 37% (45% among films), against a bar of 15% and 90% for predicting no change", "least_change_taken_as_resolved": "57%"}, "mean bond length": {"bar": "missed, with an error in a change of 2.7% among films, against a bar of 2% and 22% for predicting no change", "least_change_taken_as_resolved": "4%"}, "mean coordination number": {"bar": "missed, with an error in a change of 13% (15% among films), against a bar of 10% and 69% for predicting no change", "least_change_taken_as_resolved": "17%"}}}, "atoms_in_the_cell": {"In": 30, "O": 60, "W": 2, "Zn": 9}, "density_g_per_cm3": 6.864, "youngs_modulus_gpa": 105.416, "mean_coordination": 5.341, "mean_bond_length_angstrom": 2.112, "formation_energy_ev_per_atom": -1.787, "bulk_modulus_gpa": 114.288, "shear_modulus_gpa": 39.151, "failures": [], "structure_from_the_learned_potential": {"cubic_cell_side_angstrom": 10.927, "positions_angstrom": {"In": [[0.382, 7.145, 2.085], [3.234, 8.949, 7.916], [0.756, 9.04, 4.567], [10.253, 10.649, 1.589], [0.267, 5.937, 7.38], [1.542, 3.58, 5.788], [3.703, 1.421, 6.808], [8.806, 6.064, 4.699], [8.139, 5.609, 8.625], [7.921, 1.061, 3.436], [6.224, 8.189, 9.091], [4.187, 10.162, 3.685], [8.776, 10.729, 9.489], [4.706, 2.029, 1.17], [5.26, 4.798, 5.864], [6.131, 2.892, 8.845], [3.572, 8.697, 0.641], [7.97, 2.483, 0.429], [8.314, 3.404, 6.048], [3.161, 5.308, 2.068], [1.59, 1.304, 3.492], [10.453, 4.035, 2.818], [5.797, 5.51, 0.177], [10.347, 2.589, 8.577], [0.407, 8.145, 10.017], [5.773, 7.059, 3.072], [6.585, 10.834, 6.294], [9.144, 8.63, 6.933], [0.309, 4.64, 10.796], [2.894, 6.86, 5.145]], "O": [[7.424, 7.37, 7.541], [6.712, 6.349, 4.905], [4.181, 6.29, 6.797], [2.099, 10.281, 3.467], [10.139, 4.686, 8.979], [7.247, 10.166, 4.282], [8.15, 10.265, 7.578], [1.785, 7.513, 3.535], [8.78, 3.921, 4.072], [4.12, 5.531, 3.919], [8.527, 1.873, 9.36], [1.887, 4.561, 7.765], [7.379, 6.821, 10.291], [1.763, 1.386, 5.751], [9.227, 5.354, 6.621], [2.694, 0.181, 8.102], [1.196, 3.267, 3.734], [0.083, 0.559, 8.811], [1.086, 5.635, 5.5], [6.934, 5.574, 1.977], [9.643, 6.074, 2.796], [1.697, 9.901, 10.022], [1.753, 7.849, 0.672], [3.397, 1.124, 10.532], [8.266, 0.383, 1.384], [5.548, 1.122, 7.86], [6.746, 2.362, 2.235], [10.374, 2.699, 6.499], [4.76, 6.42, 9.423], [6.915, 9.908, 10.134], [3.711, 3.268, 5.823], [10.394, 7.643, 8.228], [1.102, 2.607, 9.867], [4.711, 8.276, 4.43], [4.372, 9.216, 9.716], [4.838, 0.537, 5.207], [2.424, 5.138, 10.336], [6.887, 4.196, 7.371], [7.428, 8.219, 2.143], [9.513, 7.966, 5.047], [8.069, 1.402, 5.555], [3.702, 1.581, 2.895], [10.62, 10.166, 6.03], [10.283, 6.605, 0.207], [4.283, 3.93, 8.619], [2.225, 7.144, 8.579], [7.176, 4.163, 10.163], [1.152, 5.081, 1.77], [4.473, 6.906, 1.364], [9.813, 3.388, 0.949], [10.367, 9.01, 2.796], [1.009, 0.819, 0.961], [10.191, 0.999, 3.444], [4.874, 10.006, 1.685], [6.252, 3.391, 4.75], [9.914, 9.571, 10.735], [5.327, 9.166, 7.238], [4.486, 4.074, 1.065], [2.209, 8.675, 6.129], [6.029, 1.647, 10.582]], "W": [[1.662, 0.789, 10.178], [3.246, 5.443, 8.792]], "Zn": [[1.031, 0.041, 7.105], [5.262, 0.077, 9.61], [6.974, 4.095, 3.115], [5.819, 7.671, 6.115], [6.838, 9.795, 1.156], [10.028, 0.993, 5.469], [4.712, 2.377, 4.286], [8.537, 8.896, 3.599], [8.442, 6.755, 1.111]]}}, "structure_relaxed_by_dft": {"cubic_cell_side_angstrom": 10.905, "positions_angstrom": {"In": [[0.372, 7.126, 2.073], [3.217, 8.926, 7.913], [0.746, 9.017, 4.554], [10.238, 10.623, 1.582], [0.271, 5.933, 7.356], [1.542, 3.574, 5.769], [3.698, 1.433, 6.802], [8.794, 6.047, 4.686], [8.147, 5.627, 8.612], [7.912, 1.068, 3.438], [6.21, 8.186, 9.07], [4.175, 10.138, 3.699], [8.743, 10.712, 9.488], [4.701, 2.015, 1.171], [5.258, 4.802, 5.857], [6.156, 2.886, 8.828], [3.551, 8.689, 0.66], [7.956, 2.484, 0.435], [8.298, 3.396, 6.039], [3.148, 5.292, 2.077], [1.592, 1.299, 3.466], [10.439, 4.019, 2.814], [5.774, 5.497, 0.17], [10.333, 2.584, 8.552], [0.396, 8.116, 9.983], [5.757, 7.042, 3.065], [6.571, 10.825, 6.29], [9.117, 8.627, 6.905], [0.315, 4.632, 10.765], [2.894, 6.852, 5.129]], "O": [[7.402, 7.366, 7.512], [6.701, 6.337, 4.896], [4.142, 6.269, 6.805], [2.089, 10.249, 3.456], [10.127, 4.677, 8.953], [7.22, 10.147, 4.272], [8.126, 10.252, 7.572], [1.796, 7.491, 3.51], [8.769, 3.892, 4.055], [4.129, 5.515, 3.917], [8.5, 1.883, 9.326], [1.881, 4.536, 7.733], [7.354, 6.82, 10.263], [1.762, 1.375, 5.733], [9.215, 5.341, 6.602], [2.698, 0.195, 8.105], [1.215, 3.266, 3.717], [0.078, 0.558, 8.802], [1.084, 5.631, 5.471], [6.914, 5.566, 1.966], [9.618, 6.055, 2.786], [1.683, 9.867, 9.983], [1.736, 7.839, 0.669], [3.418, 1.088, 10.525], [8.255, 0.393, 1.375], [5.543, 1.129, 7.851], [6.723, 2.354, 2.245], [10.364, 2.707, 6.474], [4.737, 6.421, 9.398], [6.893, 9.89, 10.122], [3.712, 3.274, 5.808], [10.31, 7.605, 8.223], [1.12, 2.594, 9.846], [4.689, 8.249, 4.433], [4.354, 9.183, 9.709], [4.827, 0.542, 5.208], [2.416, 5.136, 10.307], [6.879, 4.215, 7.361], [7.404, 8.194, 2.139], [9.511, 7.944, 5.031], [8.059, 1.392, 5.557], [3.696, 1.572, 2.896], [10.592, 10.138, 6.022], [10.249, 6.58, 0.193], [4.29, 3.912, 8.605], [2.168, 7.123, 8.55], [7.177, 4.169, 10.153], [1.145, 5.063, 1.764], [4.452, 6.891, 1.363], [9.803, 3.364, 0.943], [10.345, 8.986, 2.787], [1.03, 0.809, 0.971], [10.176, 1.007, 3.435], [4.864, 9.988, 1.7], [6.262, 3.387, 4.756], [9.889, 9.538, 10.716], [5.305, 9.164, 7.224], [4.466, 4.059, 1.064], [2.195, 8.665, 6.12], [6.035, 1.646, 10.567]], "W": [[1.671, 0.781, 10.152], [3.248, 5.428, 8.753]], "Zn": [[1.035, 0.035, 7.096], [5.227, 0.082, 9.601], [6.963, 4.095, 3.105], [5.827, 7.675, 6.101], [6.824, 9.782, 1.164], [10.025, 0.995, 5.466], [4.72, 2.38, 4.274], [8.514, 8.874, 3.59], [8.424, 6.736, 1.102]]}}, "run_times": ["melt and quench on the learned potential PET-MAD-S 1.6 (with VASP's single points, to correct its pressure), 6 runs (98 to 101 atoms): 2,383 to 9,116 s each on 16 vCPUs (AMD EPYC, Intel Xeon).", "r²SCAN+rVV10 relaxation in VASP, 6 runs (98 to 101 atoms): 833 to 4,494 s each on 16 vCPUs (AMD EPYC, Intel Xeon).", "r²SCAN response to a field in VASP, 4 runs (98 to 101 atoms): 2,133 to 3,653 s each on 16 vCPUs (AMD EPYC, Intel Xeon).", "r²SCAN+rVV10 force constants in VASP, 4 runs (98 to 101 atoms): 1,622 to 2,458 s each on 16 vCPUs (AMD EPYC, Intel Xeon).", "r²SCAN+rVV10 elastic constants in VASP, 6 runs (98 to 101 atoms): 2,779 to 3,509 s each on 16 vCPUs (AMD EPYC, Intel Xeon).", "HSE06 levels in VASP, 4 runs (98 to 101 atoms): 317 to 370 s each on 16 vCPUs (AMD EPYC, Intel Xeon).", "r²SCAN optical spectrum in VASP, 4 runs (98 to 101 atoms): 1,084 to 2,715 s each on 16 vCPUs (AMD EPYC, Intel Xeon)."]}